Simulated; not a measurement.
{"series": "Al on Zn in MgZnO₂", "what_changes": "the dopant's concentration, and with it the shape of its ordered array", "about": "These values are gathered from the members' own records, and the series may have further members that aren't given here. A pair of members is compared in the methods that have both. The methods disagree on it if two put it in opposite orders, each by more than any stated margin, and it's otherwise too close to tell if one is within that margin. Signs are counted likewise. A percentage is null where the mean size is within the margin. Agreement between methods doesn't show that they're right.", "quantities": [{"quantity": "free electrons for each dopant, with holes negative", "methods_and_checks": ["Plane-wave PAW calculations in VASP 6.6.1 (our patched build) of ordered supercells with the undoped lattice, on r²SCAN's structures (with rVV10 in a layered host), with no spin–orbit coupling. Our own script unfolds their bands onto the host's."], "members": [{"member": "3.12% of the Zn sites (6.6×10²⁰ cm⁻³)", "r²SCAN": 1.0, "TASK": 1.0, "LAK": 1.0}, {"member": "6.25% of the Zn sites (1.3×10²¹ cm⁻³)", "HSE06": 1.0, "r²SCAN": 1.0, "TASK": 1.0, "LAK": 1.0}, {"member": "12.5% of the Zn sites (2.6×10²¹ cm⁻³)", "HSE06": 1.0, "r²SCAN": 1.0, "TASK": 1.0, "LAK": 1.0}], "agreement": {"margin": 0.15, "all methods": {"on_each_member's_sign": {"agree": 3, "disagree": 0}, "on_each_pair's_order": {"agree": 0, "disagree": 0, "too_close_to_tell": 3}}, "TASK against r²SCAN": {"on_each_member's_sign": {"agree": 3, "disagree": 0}, "on_each_pair's_order": {"agree": 0, "disagree": 0, "too_close_to_tell": 3}, "mean_difference": 0.0, "mean_absolute_difference_as_percent_of_the_mean_size": 0.0, "mean_absolute_difference_in_changes_between_members_as_percent_of_their_mean_size": null}, "LAK against r²SCAN": {"on_each_member's_sign": {"agree": 3, "disagree": 0}, "on_each_pair's_order": {"agree": 0, "disagree": 0, "too_close_to_tell": 3}, "mean_difference": 0.0, "mean_absolute_difference_as_percent_of_the_mean_size": 0.0, "mean_absolute_difference_in_changes_between_members_as_percent_of_their_mean_size": null}, "HSE06 against r²SCAN": {"on_each_member's_sign": {"agree": 2, "disagree": 0}, "on_each_pair's_order": {"agree": 0, "disagree": 0, "too_close_to_tell": 1}, "mean_difference": 0.0, "mean_absolute_difference_as_percent_of_the_mean_size": 0.0, "mean_absolute_difference_in_changes_between_members_as_percent_of_their_mean_size": null}}}, {"quantity": "the change in the gap between the host's band edges, at the undoped lattice, in eV", "methods_and_checks": ["Plane-wave PAW calculations in VASP 6.6.1 (our patched build) of ordered supercells with the undoped lattice, on r²SCAN's structures (with rVV10 in a layered host), with no spin–orbit coupling. Our own script unfolds their bands onto the host's. None of these functionals has the carriers' dynamical screening, which narrows a real doped crystal's gap, and only the hybrid has part of their exchange. The gap's narrowing by carriers missed our check: for Si in β-Ga₂O₃ and Zn in GaAs, HSE06 gave only about 12% of that inferred from measurements, and the meta-GGAs about 5%. For 11 isovalent dopants in tetrahedral hosts and In₂O₃, HSE06's change of gap, with the lattice free, always had the measured sign, and a median error of 0.02 eV, or 18% (15 to 34% in the meta-GGAs). It missed our check on the differences between one host's dopants. The array's shape matters. For 147 dopants in two shapes of cell, scaled to one concentration, r²SCAN's change of gap differed by a median of 0.012 eV (28% of it), and for one in ten by over 0.04 eV, or more than its own size. The edges are the host's own, at Γ and at Γ, and each is the mean of any states that the dopant splits, at one k-point of the cell. Its own states, a split-off one or another valley may lie further into the gap."], "members": [{"member": "3.12% of the Zn sites (6.6×10²⁰ cm⁻³)", "r²SCAN": -0.027, "TASK": -0.057, "LAK": -0.021}, {"member": "6.25% of the Zn sites (1.3×10²¹ cm⁻³)", "HSE06": -0.156, "r²SCAN": -0.02, "TASK": -0.073, "LAK": -0.009}, {"member": "12.5% of the Zn sites (2.6×10²¹ cm⁻³)", "HSE06": -0.234, "r²SCAN": -0.002, "TASK": -0.101, "LAK": 0.017}], "agreement": {"margin": 0.01, "all methods": {"on_each_member's_sign": {"agree": 1, "disagree": 1, "too_close_to_tell": 1}, "on_each_pair's_order": {"agree": 0, "disagree": 3}}, "TASK against r²SCAN": {"on_each_member's_sign": {"agree": 2, "disagree": 0, "too_close_to_tell": 1}, "on_each_pair's_order": {"agree": 0, "disagree": 2, "too_close_to_tell": 1}, "mean_difference": -0.0607, "mean_absolute_difference_as_percent_of_the_mean_size": 371.4, "mean_absolute_difference_in_changes_between_members_as_percent_of_their_mean_size": 276.0}, "LAK against r²SCAN": {"on_each_member's_sign": {"agree": 1, "disagree": 0, "too_close_to_tell": 2}, "on_each_pair's_order": {"agree": 2, "disagree": 0, "too_close_to_tell": 1}, "mean_difference": 0.012, "mean_absolute_difference_as_percent_of_the_mean_size": 73.5, "mean_absolute_difference_in_changes_between_members_as_percent_of_their_mean_size": 52.0}, "HSE06 against r²SCAN": {"on_each_member's_sign": {"agree": 1, "disagree": 0, "too_close_to_tell": 1}, "on_each_pair's_order": {"agree": 0, "disagree": 1}, "mean_difference": -0.184, "mean_absolute_difference_as_percent_of_the_mean_size": 1672.7, "mean_absolute_difference_in_changes_between_members_as_percent_of_their_mean_size": 533.3}}}, {"quantity": "the change in the gap once the lattice is free, in eV", "methods_and_checks": ["Plane-wave PAW calculations in VASP 6.6.1 (our patched build) of ordered supercells with the undoped lattice, on r²SCAN's structures (with rVV10 in a layered host), with no spin–orbit coupling. Our own script unfolds their bands onto the host's. None of these functionals has the carriers' dynamical screening, which narrows a real doped crystal's gap, and only the hybrid has part of their exchange. The gap's narrowing by carriers missed our check: for Si in β-Ga₂O₃ and Zn in GaAs, HSE06 gave only about 12% of that inferred from measurements, and the meta-GGAs about 5%. For 11 isovalent dopants in tetrahedral hosts and In₂O₃, HSE06's change of gap, with the lattice free, always had the measured sign, and a median error of 0.02 eV, or 18% (15 to 34% in the meta-GGAs). It missed our check on the differences between one host's dopants. The array's shape matters. For 147 dopants in two shapes of cell, scaled to one concentration, r²SCAN's change of gap differed by a median of 0.012 eV (28% of it), and for one in ten by over 0.04 eV, or more than its own size. The edges are the host's own, at Γ and at Γ, and each is the mean of any states that the dopant splits, at one k-point of the cell. Its own states, a split-off one or another valley may lie further into the gap. To that is added the undoped host's change of gap, in r²SCAN, under the strain that would free the doped cell."], "members": [{"member": "3.12% of the Zn sites (6.6×10²⁰ cm⁻³)", "r²SCAN": -0.028, "TASK": -0.059, "LAK": -0.023}, {"member": "6.25% of the Zn sites (1.3×10²¹ cm⁻³)", "HSE06": -0.159, "r²SCAN": -0.022, "TASK": -0.075, "LAK": -0.011}, {"member": "12.5% of the Zn sites (2.6×10²¹ cm⁻³)", "HSE06": -0.241, "r²SCAN": -0.01, "TASK": -0.109, "LAK": 0.01}], "agreement": {"margin": 0.01, "all methods": {"on_each_member's_sign": {"agree": 2, "disagree": 0, "too_close_to_tell": 1}, "on_each_pair's_order": {"agree": 0, "disagree": 3}}, "TASK against r²SCAN": {"on_each_member's_sign": {"agree": 2, "disagree": 0, "too_close_to_tell": 1}, "on_each_pair's_order": {"agree": 0, "disagree": 2, "too_close_to_tell": 1}, "mean_difference": -0.061, "mean_absolute_difference_as_percent_of_the_mean_size": 305.0, "mean_absolute_difference_in_changes_between_members_as_percent_of_their_mean_size": 377.8}, "LAK against r²SCAN": {"on_each_member's_sign": {"agree": 2, "disagree": 0, "too_close_to_tell": 1}, "on_each_pair's_order": {"agree": 2, "disagree": 0, "too_close_to_tell": 1}, "mean_difference": 0.012, "mean_absolute_difference_as_percent_of_the_mean_size": 60.0, "mean_absolute_difference_in_changes_between_members_as_percent_of_their_mean_size": 83.3}, "HSE06 against r²SCAN": {"on_each_member's_sign": {"agree": 1, "disagree": 0, "too_close_to_tell": 1}, "on_each_pair's_order": {"agree": 0, "disagree": 1}, "mean_difference": -0.184, "mean_absolute_difference_as_percent_of_the_mean_size": 1150.0, "mean_absolute_difference_in_changes_between_members_as_percent_of_their_mean_size": 783.3}}}, {"quantity": "the Fermi level's depth into the conduction band, in eV", "methods_and_checks": ["Plane-wave PAW calculations in VASP 6.6.1 (our patched build) of ordered supercells with the undoped lattice, on r²SCAN's structures (with rVV10 in a layered host), with no spin–orbit coupling. Our own script unfolds their bands onto the host's. The rise of the absorption edge, or of the Fermi level over the valence edge, missed our check: for 10 donors in oxides and GaN, HSE06's was always above the measured one, by a median of 0.24 eV, or 82%, and the meta-GGAs' by 0.23 to 0.29 eV. It had the right order in 39 of the 41 pairs of one lab's samples that differ by over 0.05 eV. Between two shapes of cell, for 120 donors and acceptors in r²SCAN, the dopant's effect on the Fermi level differed by a median of 0.006 eV (2% of its depth), and for one in ten by over 0.04 eV (9%). Its effect on the mass differed by under 4% of the mass for nine in ten."], "members": [{"member": "3.12% of the Zn sites (6.6×10²⁰ cm⁻³)", "r²SCAN": 0.75, "TASK": 0.687, "LAK": 0.737}, {"member": "6.25% of the Zn sites (1.3×10²¹ cm⁻³)", "HSE06": 1.135, "r²SCAN": 1.091, "TASK": 1.021, "LAK": 1.077}, {"member": "12.5% of the Zn sites (2.6×10²¹ cm⁻³)", "HSE06": 1.662, "r²SCAN": 1.543, "TASK": 1.474, "LAK": 1.531}], "agreement": {"margin": 0.03, "all methods": {"on_each_member's_sign": {"agree": 3, "disagree": 0}, "on_each_pair's_order": {"agree": 3, "disagree": 0}}, "TASK against r²SCAN": {"on_each_member's_sign": {"agree": 3, "disagree": 0}, "on_each_pair's_order": {"agree": 3, "disagree": 0}, "mean_difference": -0.0673, "mean_absolute_difference_as_percent_of_the_mean_size": 6.0, "mean_absolute_difference_in_changes_between_members_as_percent_of_their_mean_size": 0.9}, "LAK against r²SCAN": {"on_each_member's_sign": {"agree": 3, "disagree": 0}, "on_each_pair's_order": {"agree": 3, "disagree": 0}, "mean_difference": -0.013, "mean_absolute_difference_as_percent_of_the_mean_size": 1.2, "mean_absolute_difference_in_changes_between_members_as_percent_of_their_mean_size": 0.3}, "HSE06 against r²SCAN": {"on_each_member's_sign": {"agree": 2, "disagree": 0}, "on_each_pair's_order": {"agree": 1, "disagree": 0}, "mean_difference": 0.0815, "mean_absolute_difference_as_percent_of_the_mean_size": 6.2, "mean_absolute_difference_in_changes_between_members_as_percent_of_their_mean_size": 16.6}}}, {"quantity": "the electrons' optical mass, in free electron masses", "methods_and_checks": ["Plane-wave PAW calculations in VASP 6.6.1 (our patched build) of ordered supercells with the undoped lattice, on r²SCAN's structures (with rVV10 in a layered host), with no spin–orbit coupling. Our own script unfolds their bands onto the host's. The masses missed our check against measured plasma energies: for 10 pairs of host and dopant, HSE06's median error was 32%, and the meta-GGAs' 19 to 34%. In HSE06, Mo in In₂O₃ got no mass, and counts as a miss. P in Ge was within 1%, Sn in In₂O₃ about 10% too light, C in GaAs 45% too heavy, and Nb in SrTiO₃ 65% too light. Two labs' masses for Al in ZnO themselves differ by a factor of 1.8. Between two shapes of cell, for 120 donors and acceptors in r²SCAN, the dopant's effect on the Fermi level differed by a median of 0.006 eV (2% of its depth), and for one in ten by over 0.04 eV (9%). Its effect on the mass differed by under 4% of the mass for nine in ten."], "members": [{"member": "3.12% of the Zn sites (6.6×10²⁰ cm⁻³)", "r²SCAN": 0.439, "TASK": 0.458, "LAK": 0.442}, {"member": "6.25% of the Zn sites (1.3×10²¹ cm⁻³)", "HSE06": 0.475, "r²SCAN": 0.506, "TASK": 0.514, "LAK": 0.506}, {"member": "12.5% of the Zn sites (2.6×10²¹ cm⁻³)", "HSE06": 0.554, "r²SCAN": 0.607, "TASK": 0.603, "LAK": 0.603}], "agreement": {"margin": 0.04, "all methods": {"on_each_member's_sign": {"agree": 3, "disagree": 0}, "on_each_pair's_order": {"agree": 3, "disagree": 0}}, "TASK against r²SCAN": {"on_each_member's_sign": {"agree": 3, "disagree": 0}, "on_each_pair's_order": {"agree": 3, "disagree": 0}, "mean_difference": 0.00767, "mean_absolute_difference_as_percent_of_the_mean_size": 2.0, "mean_absolute_difference_in_changes_between_members_as_percent_of_their_mean_size": 13.7}, "LAK against r²SCAN": {"on_each_member's_sign": {"agree": 3, "disagree": 0}, "on_each_pair's_order": {"agree": 3, "disagree": 0}, "mean_difference": -0.000333, "mean_absolute_difference_as_percent_of_the_mean_size": 0.5, "mean_absolute_difference_in_changes_between_members_as_percent_of_their_mean_size": 4.2}, "HSE06 against r²SCAN": {"on_each_member's_sign": {"agree": 2, "disagree": 0}, "on_each_pair's_order": {"agree": 1, "disagree": 0}, "mean_difference": -0.042, "mean_absolute_difference_as_percent_of_the_mean_size": 7.5, "mean_absolute_difference_in_changes_between_members_as_percent_of_their_mean_size": 21.8}}}, {"quantity": "the electrons' optical mass over that of the undoped host's rigid bands with as many, less one, in %", "methods_and_checks": ["Plane-wave PAW calculations in VASP 6.6.1 (our patched build) of ordered supercells with the undoped lattice, on r²SCAN's structures (with rVV10 in a layered host), with no spin–orbit coupling. Our own script unfolds their bands onto the host's. Between two shapes of cell, for 120 donors and acceptors in r²SCAN, the dopant's effect on the Fermi level differed by a median of 0.006 eV (2% of its depth), and for one in ten by over 0.04 eV (9%). Its effect on the mass differed by under 4% of the mass for nine in ten."], "members": [{"member": "3.12% of the Zn sites (6.6×10²⁰ cm⁻³)", "r²SCAN": 0.0, "TASK": 0.0, "LAK": 0.0}, {"member": "6.25% of the Zn sites (1.3×10²¹ cm⁻³)", "HSE06": -3.0, "r²SCAN": 0.0, "TASK": 0.0, "LAK": 0.0}, {"member": "12.5% of the Zn sites (2.6×10²¹ cm⁻³)", "HSE06": -4.0, "r²SCAN": 1.0, "TASK": 1.0, "LAK": 1.0}], "agreement": {"margin": 8.0, "all methods": {"on_each_member's_sign": {"agree": 0, "disagree": 0, "too_close_to_tell": 3}, "on_each_pair's_order": {"agree": 0, "disagree": 0, "too_close_to_tell": 3}}, "TASK against r²SCAN": {"on_each_member's_sign": {"agree": 0, "disagree": 0, "too_close_to_tell": 3}, "on_each_pair's_order": {"agree": 0, "disagree": 0, "too_close_to_tell": 3}, "mean_difference": 0.0, "mean_absolute_difference_as_percent_of_the_mean_size": null, "mean_absolute_difference_in_changes_between_members_as_percent_of_their_mean_size": null}, "LAK against r²SCAN": {"on_each_member's_sign": {"agree": 0, "disagree": 0, "too_close_to_tell": 3}, "on_each_pair's_order": {"agree": 0, "disagree": 0, "too_close_to_tell": 3}, "mean_difference": 0.0, "mean_absolute_difference_as_percent_of_the_mean_size": null, "mean_absolute_difference_in_changes_between_members_as_percent_of_their_mean_size": null}, "HSE06 against r²SCAN": {"on_each_member's_sign": {"agree": 0, "disagree": 0, "too_close_to_tell": 2}, "on_each_pair's_order": {"agree": 0, "disagree": 0, "too_close_to_tell": 1}, "mean_difference": -4.0, "mean_absolute_difference_as_percent_of_the_mean_size": null, "mean_absolute_difference_in_changes_between_members_as_percent_of_their_mean_size": null}}}, {"quantity": "the rise of the vertical absorption edge with electrons, at the undoped lattice, in eV", "methods_and_checks": ["Plane-wave PAW calculations in VASP 6.6.1 (our patched build) of ordered supercells with the undoped lattice, on r²SCAN's structures (with rVV10 in a layered host), with no spin–orbit coupling. Our own script unfolds their bands onto the host's. None of these functionals has the carriers' dynamical screening, which narrows a real doped crystal's gap, and only the hybrid has part of their exchange. The rise of the absorption edge, or of the Fermi level over the valence edge, missed our check: for 10 donors in oxides and GaN, HSE06's was always above the measured one, by a median of 0.24 eV, or 82%, and the meta-GGAs' by 0.23 to 0.29 eV. It had the right order in 39 of the 41 pairs of one lab's samples that differ by over 0.05 eV."], "members": [{"member": "3.12% of the Zn sites (6.6×10²⁰ cm⁻³)", "r²SCAN": 0.728, "TASK": 0.634, "LAK": 0.719}, {"member": "6.25% of the Zn sites (1.3×10²¹ cm⁻³)", "HSE06": 0.992, "r²SCAN": 1.081, "TASK": 0.956, "LAK": 1.076}, {"member": "12.5% of the Zn sites (2.6×10²¹ cm⁻³)", "HSE06": 1.449, "r²SCAN": 1.557, "TASK": 1.387, "LAK": 1.561}], "agreement": {"margin": 0.03, "all methods": {"on_each_member's_sign": {"agree": 3, "disagree": 0}, "on_each_pair's_order": {"agree": 3, "disagree": 0}}, "TASK against r²SCAN": {"on_each_member's_sign": {"agree": 3, "disagree": 0}, "on_each_pair's_order": {"agree": 3, "disagree": 0}, "mean_difference": -0.13, "mean_absolute_difference_as_percent_of_the_mean_size": 11.6, "mean_absolute_difference_in_changes_between_members_as_percent_of_their_mean_size": 9.2}, "LAK against r²SCAN": {"on_each_member's_sign": {"agree": 3, "disagree": 0}, "on_each_pair's_order": {"agree": 3, "disagree": 0}, "mean_difference": -0.00333, "mean_absolute_difference_as_percent_of_the_mean_size": 0.5, "mean_absolute_difference_in_changes_between_members_as_percent_of_their_mean_size": 1.6}, "HSE06 against r²SCAN": {"on_each_member's_sign": {"agree": 2, "disagree": 0}, "on_each_pair's_order": {"agree": 1, "disagree": 0}, "mean_difference": -0.0985, "mean_absolute_difference_as_percent_of_the_mean_size": 7.5, "mean_absolute_difference_in_changes_between_members_as_percent_of_their_mean_size": 4.0}}}, {"quantity": "the lattice's mean linear strain over the dopants' density, in Å³", "methods_and_checks": ["r²SCAN in VASP 6.6.1 (our patched build): the stress of an ordered supercell, relaxed at the undoped lattice, over the host's stiffness. Against measured lattices, for 17 dopants in Si, Ge, diamond, GaAs, GaSb and two oxides, the median error in the strain over the dopants' density was 0.25 Å³, or 9%, with every sign right, which passed our check. In those oxides, Nb's in SrTiO₃ was 1% too large, and Sn's in In₂O₃ 37% too small. It has no layered host."], "members": [{"member": "3.12% of the Zn sites (6.6×10²⁰ cm⁻³)", "r²SCAN": 0.2}, {"member": "6.25% of the Zn sites (1.3×10²¹ cm⁻³)", "r²SCAN": 0.12}, {"member": "12.5% of the Zn sites (2.6×10²¹ cm⁻³)", "r²SCAN": 0.19}]}]}